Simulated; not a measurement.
{"formula": "SrY3Se4", "space_group": "Cmmm", "property": "plasma frequency and Fermi velocity", "method": {"name": "r²SCAN+rVV10", "program": "The DFT code and BoltzTraP2 26.3.1", "known_error": "In our tests on 28 metals, its plasma frequencies missed the measured ones by 13% in the median and were mostly too high, most of all in the magnets Fe and FeSn, at 1.7 and 2.6 times the measured."}, "notes": ["BoltzTraP2 interpolated the bands from 9265 irreducible k-points. The sums over the Fermi surface are at 300 K, without spin–orbit coupling. The plasma frequency is Drude's, unscreened. All electrons are taken to have one mean free path λ, which isn't calculated. Correlations that make electrons heavier are left out."], "structure": {"cell": {"a": 8.295, "b": 11.689, "c": 4.113}, "sites": [["Sr", "2a", 0, 0, 0], ["Y", "2b", 0.5, 0, 0], ["Y", "4f", 0.25, 0.25, 0.5], ["Se", "4h", 0.2611, 0, 0.5], ["Se", "4i", 0, 0.255, 0]], "relaxed_in": "r²SCAN+rVV10", "starting_structure": "a calculated one from the Alexandria database"}, "values": {"plasma_frequency_eV": 4.73, "rms_fermi_velocity_1e5_m_per_s": 7.16, "resistivity_times_mean_free_path_1e-16_ohm_m2": 16.6, "lowest_plasma_frequency_eV": 4.59, "highest_plasma_frequency_eV": 4.95, "resistivity_times_mean_free_path_along_best_axis_1e-16_ohm_m2": 15.4, "resistivity_times_mean_free_path_along_worst_axis_1e-16_ohm_m2": 17.6}, "ground_state": {"method": "r²SCAN+rVV10", "program": "dft", "energy_above_hull_meV_per_atom": 31, "magnetic_order": "none"}, "notes_on_the_results": {"notes": ["The plasma frequency is 4.95 eV along c, 4.63 along a and 4.59 along b, with a root mean square of 4.73. On their own k-mesh, these sums have 0.42 states per eV and atom at the Fermi level.", "The resistivity times λ is 15.4 × 10⁻¹⁶ Ω m² along c, 17.0 along a and 17.6 along b, with a harmonic mean of 16.6."]}, "run_times": {"this_property": ["r²SCAN+rVV10 single point with band energies, 15 runs (8 atoms, 240 k-points): from 7 s (bands at 74 k-points) to 49 s (bands at 1,686 k-points) on 16 vCPUs (AMD EPYC), summing to 7.0 min.", "BoltzTraP2, band interpolation and Boltzmann transport, 4 runs (8 atoms): from 5 s (5 bands, 74 irreducible k-points) to 11 s (5 bands, 1,233 irreducible k-points) on 4 vCPUs (Intel Xeon), summing to 26 s.", "BoltzTraP2, band interpolation and Boltzmann transport, 2 runs (8 atoms, 5 bands): 38 s (3,372 irreducible k-points) and 6.9 min (9,265 irreducible k-points) on 32 vCPUs (AMD EPYC).", "Together these used 5.9 vCPU-hours."]}}